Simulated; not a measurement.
{"formula": "La2Ru2Ga", "space_group": "Cmce", "property": "plasma frequency and Fermi velocity", "method": {"name": "r²SCAN", "program": "The DFT code and BoltzTraP2 26.3.1", "known_error": "In our tests on 28 metals, its plasma frequencies missed the measured ones by 13% in the median and were mostly too high, most of all in the magnets Fe and FeSn, at 1.7 and 2.6 times the measured."}, "notes": ["BoltzTraP2 interpolated the bands from 400 irreducible k-points. The sums over the Fermi surface are at 300 K, without spin–orbit coupling. The plasma frequency is Drude's, unscreened. All electrons are taken to have one mean free path λ, which isn't calculated. Correlations that make electrons heavier are left out."], "values": {"plasma_frequency_eV": 2.94, "rms_fermi_velocity_1e5_m_per_s": 3.44, "resistivity_times_mean_free_path_1e-16_ohm_m2": 21.6, "lowest_plasma_frequency_eV": 2.76, "highest_plasma_frequency_eV": 3.27, "resistivity_times_mean_free_path_along_best_axis_1e-16_ohm_m2": 17.2, "resistivity_times_mean_free_path_along_worst_axis_1e-16_ohm_m2": 26.1}, "structure": {"cell": {"a": 6.011, "b": 10.55, "c": 6.929}, "sites": [["La", "8f", 0, 0.1577, 0.4238], ["Ru", "8e", 0.25, 0.398, 0.25], ["Ga", "4a", 0, 0, 0]], "relaxed_in": "r²SCAN", "starting_structure": "a calculated one, made by putting other elements into a structure from the Materials Project or the Crystallography Open Database and relaxing it with the learned potential PET-OMat"}, "ground_state": {"method": "r²SCAN", "program": "dft", "energy_above_hull_meV_per_atom": 14, "magnetic_order": "none"}, "notes_on_the_results": {"notes": ["The plasma frequency is 3.27 eV along b, 2.77 along c and 2.76 along a, with a root mean square of 2.94. On their own k-mesh, these sums have 0.62 states per eV and atom at the Fermi level.", "The resistivity times λ is 17.2 × 10⁻¹⁶ Ω m² along b, 23.6 along a and 26.1 along c, with a harmonic mean of 21.6."]}, "run_times": {"this_property": ["r²SCAN single point with band energies, 5 runs (10 atoms, 240 k-points): from 11 s (bands at 76 k-points) to 21 s (bands at 320 k-points) on 16 vCPUs (AMD EPYC), summing to 88 s.", "BoltzTraP2, band interpolation and Boltzmann transport, 3 runs (10 atoms, 6 bands): from 4 s (76 irreducible k-points) to 4 s (400 irreducible k-points) on 4 vCPUs (AMD EPYC), summing to 12 s.", "Together these used 24 vCPU-minutes."]}}